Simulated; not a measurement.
{"formula": "Nb3V3Rh2", "space_group": "R32", "property": "optical response and colour of a metal", "method": {"name": "r²SCAN", "program": "dft", "known_error": "In our tests on 21 metals, its reflectance near 633 nm missed the measured one by 4 percentage points in the median, but by 19 to 28 in copper, TiN and AuAl₂, and in an earlier test by 38 in VN."}, "notes": ["The spectrum is that of independent particles, without local fields or spin–orbit coupling. The free electrons' damping isn't calculated, but taken as 0.1 eV. The transitions between bands are smeared by 0.1 eV, and their lifetimes, which would smooth peaks and dips, are left out.", "A reflectance is a flat surface's at normal incidence, and the colour is that of its mirror reflection in daylight. They and ε are means over polarisations. The film is free-standing and has that mean ε, and the sunlight is AM1.5G. The sphere is far smaller than the wavelength, and a value for a range is a mean over photon energy.", "The lowest plasmon is taken as the first energy at which ε₁ rises through zero with an ε₂ under 2, or under 5 if that zero is sharp. The strongest peak of energy loss can lie far higher. Over 8 eV ε₁ often grazes zero, so the plasmon can be many eV wide, and another zero could have counted. Its energy hasn't been tested against measurement."], "structure": {"cell": {"a": 7.006, "c": 8.613}, "sites": [["Nb", "9d", 0.2534, 0, 0], ["V", "9e", 0.7543, 0, 0.5], ["Rh", "6c", 0, 0, 0.2533]], "relaxed_in": "r²SCAN", "starting_structure": "a calculated one from the Open Quantum Materials Database"}, "values": {"unscreened_plasma_energy_of_free_electrons_eV": 3.63, "polarisation_of_plasmon_and_onset": "none, as they are those of the mean ε", "lowest_plasmon_eV": 10.64, "interband_onset_eV": null, "reflectance_percent": {"450 nm": 63, "550 nm": 70, "633 nm": 69, "650 nm": 69}, "permittivity_at_633_nm": {"ε1": -10, "ε2": 44}, "interband_ε2": {"0.5 eV": 113, "0.75 eV": 87, "1 eV": 60, "1.25 eV": 56, "1.5 eV": 56, "2 eV": 42, "3 eV": 16, "5 eV": 14}, "plasmonic_quality_−ε1/ε2_at_633_nm": 0.24, "colour_CIELAB": {"L*": 87, "a*": -2, "b*": 5, "C*": 5}, "sunlight_absorbed_by_an_opaque_piece_percent": 32, "daylight_through_a_10_nm_film_percent": 11, "width_of_hyperbolic_range_eV": 0.0, "absorption_of_a_small_sphere_in_water_um2_per_um3": {"400 to 700 nm": 11, "700 to 1350 nm": 2.6}, "mean_interband_ε2_from_800_to_2500_nm": 71}, "ground_state": {"method": "r²SCAN", "program": "dft", "energy_above_hull_meV_per_atom": 43, "magnetic_order": "none"}, "notes_on_the_results": {"notes": ["The mean ε₁ first rises through zero at 0.33 eV, but with an ε₂ of 150 that is too damped to count as a plasmon. The lowest zero that is sharp, or has little loss, is the plasmon at 10.64 eV.", "The mean ε₂ of the transitions between bands is already over 1 at 0.3 eV, the lowest energy that is looked at, so no onset is given. A clear window, in which it stays under 1 just above the plasmon, is looked for only where the plasmon lies under 5 eV.", "The absorption of a small sphere of it in water has no strong, clear peak between 0.5 and 5 eV, but rises to 36 μm² per μm³ by 5 eV. The sphere's plasmon needs ε₁ near −3.5 and a small ε₂.", "From 0.88 eV to 0.96 eV, ε₁ is negative for one polarisation and positive for another. But to count as hyperbolic it has to be larger in size than ε₂ in both, and no such range is 0.05 eV wide. Within that stretch it comes nearest at 0.91 eV, where ε is −2.0 + 68i across c and 2.4 + 64i along c."]}, "run_times": {"this_property": ["r²SCAN single point with independent-particle optics (8 atoms, 500 k-points, 135 bands, k·p interpolation between the k-points): 98 s on 4 vCPUs (AMD EPYC)."]}}